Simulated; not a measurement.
{"formula": "BaEu2ZnO5", "space_group": "Pnma", "property": "relaxed structure and ground state", "method": {"name": "revPBE+D3", "program": "dft", "in_general": "The crystal is relaxed with density functional theory in a plane-wave PAW code, using revPBE+D3, with spin. That is revPBE, a GGA functional, with the D3(BJ) correction for dispersion forces. DFT starts from a learned potential's guess (PET-MAD or PET-OMat) where that lies near the starting structure, and from the starting structure too where the guess goes far. A few collinear magnetic orders are tried wherever a moment survives, and the relaxation keeps the starting symmetry unless such an order lowers it. All this is at 0 K, for perfectly ordered crystals, without zero-point energy, spin–orbit coupling or a Hubbard U.", "caveats": ["The ground state's runs didn't search the filling of the open d or f shell, so a state of lower energy, perhaps with a gap, may have been missed."]}, "notes": ["Eu's 4f electrons are in the valence. Functionals often place such levels poorly, and we haven't tested revPBE+D3 on them."], "caution": "Some of these results are doubtful; see the notes after them.", "structure": {"cell": {"a": 12.529, "b": 5.788, "c": 7.22}, "sites": [["Ba", "4c", 0.0997, 0.25, 0.0743], ["Eu", "4c", 0.2087, 0.25, 0.6163], ["Eu", "4c", 0.4263, 0.25, 0.8938], ["Zn", "4c", 0.3501, 0.25, 0.3045], ["O", "4c", 0.4035, 0.25, 0.5647], ["O", "8d", 0.0641, 0.5054, 0.6695], ["O", "8d", 0.2247, 0.0038, 0.3529]], "relaxed_in": "revPBE+D3", "starting_structure": "a measured one from the Crystallography Open Database", "before_relaxation": {"space_group": "Pnma", "cell": {"a": 12.536, "b": 5.791, "c": 7.179}, "sites": [["Ba", "4c", 0.0991, 0.25, 0.0762], ["Eu", "4c", 0.2075, 0.25, 0.6182], ["Eu", "4c", 0.4253, 0.25, 0.8977], ["Zn", "4c", 0.3503, 0.25, 0.3092], ["O", "4c", 0.4022, 0.25, 0.5833], ["O", "8d", 0.0632, 0.5052, 0.6662], ["O", "8d", 0.2216, 0.0025, 0.353]]}}, "values": {"volume_Å3_per_atom": 14.54, "density_g_per_cm3": 7.44, "formation_energy_eV_per_atom": -2.507, "band_gap_eV": 0.0, "magnetic_order": "ferromagnetic", "net_spin_moment_μB_per_formula_unit": 12.0, "largest_atomic_spin_moment_μB": 6.03}, "measured": ["Measured at an unlisted temperature: a = 12.536 Å, b = 5.791 Å and c = 7.179 Å (Kaduk et al., Journal of Research of the National Institute of Standards and Technology, 1999; COD 1521348). The relaxed volume is 0.5% larger. In the measured cell, the relaxed fractional coordinates put every atom within 0.14 Å of its measured place."], "notes_on_the_results": {"notes": ["Relaxed BaEu₂ZnO₅: space group Pnma, 36 atoms in the primitive cell, 14.54 Å³ per atom, 7.44 g/cm³", "Neighbours: Ba has 11 O at 2.66 to 3.31 Å and 1 Zn at 3.25 Å. Eu1 and Eu2 have 7 O at 2.32 to 2.47 Å and 1 Zn at 2.86 to 3.12 Å. Zn has 5 O (1 at 1.99, 2 at 2.03 and 2 at 2.15 Å) and 2 Eu at 2.86 and 3.12 Å [ZnO₅ square pyramid]. O1 has 1 Zn at 1.99 Å, 2 Eu at 2.39 and 2.47 Å and 3 Ba (1 at 2.66 and 2 at 2.89 Å). O2 and O3 have 1 Zn at 2.03 to 2.15 Å, 3 Eu at 2.32 to 2.45 Å and 2 Ba at 2.92 to 3.31 Å. The shortest Eu–Eu distance is 3.38 Å, Ba–Eu 3.58 Å and Ba–Ba 3.97 Å.", "Formation energy: −2.507 eV per atom, from bcc Ba (space group Im-3m), bcc Eu (space group Im-3m, antiferromagnetic in revPBE+D3), hcp Zn (space group P6_3/mmc) and O₂ molecules.", "A moment of about 6 μB marks Eu as trivalent, or nearly so. The real trivalent ion has no moment in its ground state, since its orbital moment, which is left out here, cancels its spin. Functionals also tend to put its one empty majority-spin 4f level too low, which can make a gap far too narrow.", "Magnetism: ferromagnetic, with a net moment of 12.00 μB per formula unit (μ₀M = 1.068 T). The pairs that O bridges at over 140° are Eu–O–Eu at 4.74 Å (164°). The moments within atomic spheres, whose radii are about 0.4 of each atom's shortest bond and so grow with it, are Eu1 6.03, Eu2 6.00, O1 −0.05, O2 −0.10, O3 −0.11 μB.", "This is the lowest state found from 16 collinear starts. On the structure relaxed from parallel spins, rougher runs with fewer k-points give the states these energies in meV per Eu, by the share of pairs that are opposed: parallel, 0; none of Eu1–Eu2 at 3.38 Å, none at 3.54 Å, half at 3.72 Å, half of Eu1–Eu1 at 4.74 Å and none of Eu1–Eu2 at 5.89 Å, +26; none of Eu1–Eu2 at 3.38 Å, all at 3.54 Å, none at 3.72 Å, none of Eu1–Eu1 at 4.74 Å and none of Eu1–Eu2 at 5.89 Å, +28; all of Eu1–Eu2 at 3.38 Å, none at 3.54 Å, none at 3.72 Å, all of Eu1–Eu1 at 4.74 Å and all of Eu1–Eu2 at 5.89 Å, +33. With each relaxed and with the full k-points, the best other state lies 26 meV per Eu higher. The list leaves out further states, from +28 up.", "Band gap (revPBE+D3): none, so it is a metal. The density of states at the Fermi level, averaged over about 0.1 eV, is 1.24 per eV per atom. Its spin polarisation is 100%, in favour of the majority spin. It is a half-metal: the minority spin has a gap of 3.51 eV, with the Fermi level 0.65 eV above the gap's lower edge."], "on_the_method": {"caveats": ["A moment of about 6 μB marks Eu as trivalent, or nearly so. The real trivalent ion has no moment in its ground state, since its orbital moment, which is left out here, cancels its spin. Functionals also tend to put its one empty majority-spin 4f level too low, which can make a gap far too narrow."]}}, "run_times": {"this_calculation": ["The learned potential PET-OMat, first guess at the structure, which DFT may not use (36 atoms): 14 s on 4 vCPUs (AMD EPYC).", "revPBE+D3 single point (36 atoms, 16 k-points, spin-polarised): 38 s on 4 vCPUs (AMD EPYC).", "revPBE+D3 single point, 20 runs (spin-polarised): from 14 s (36 atoms, 40 k-points, light settings) to 79 s (72 atoms, 90 k-points) on 16 vCPUs, summing to 9.7 min.", "revPBE+D3 relaxation, 2 runs (spin-polarised, 5 steps): 41 s (36 atoms, 105 k-points) and 2.8 min (72 atoms, 90 k-points) on 16 vCPUs (AMD EPYC).", "revPBE+D3 single point with band energies, 2 runs (36 atoms, 180 k-points, spin-polarised): 44 s (bands at 4 k-points) and 91 s (bands at 107 k-points) on 16 vCPUs (AMD EPYC).", "s-dftd3, D3 dispersion energies at several volumes (36 atoms): 2 s on 4 vCPUs (AMD EPYC).", "Together these used 4.2 vCPU-hours."]}}